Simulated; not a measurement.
{"formula": "Mg2Co5B4", "space_group": "Fmmm", "property": "Bader charges", "method": {"name": "r²SCAN, with Bader's analysis of the density", "program": "our DFT code", "known_error": "In our tests on over 100 crystals, our DFT code's and VASP's mean charges of an element differed by 0.01 e in the median, and by about 0.3 e at most, in perchlorates, where our DFT code's match a calculation with all the electrons."}, "notes": ["Sites are numbered by element in the order of the structure's list, and are given only where an element's atoms differ by 0.05 e or more.", "A Bader charge is not an oxidation state: in a salt it's usually smaller, and in an alloy it also counts how the atoms share the space.", "Our own script averages the atoms' charges, and gives any maximum of the density on a bond between two like atoms of a non-metal or metalloid to those atoms.", "Electrons between the atoms, as in an electride, count as an atom's unless the density has a maximum there.", "The remaining notes are on the crystal's structure and ground state.", "r²SCAN puts the magnetic metals Cr, Fe and Co too low in energy beside many of their compounds, so one that has been made can seem unstable, most of all where that element is among its competing phases.", "r²SCAN can give a metal moments that are too large, or that the real one lacks, and can choose the wrong order."], "caution": "The crystal's structure or ground state is in some doubt; see the notes after the results.", "values": {"mean_charges_e": {"Mg": 1.66, "Co": -0.31, "B": -0.44}, "charges_of_unlike_sites_e": {"Co1": -0.56, "Co2": -0.1, "Co3": -0.4}, "mean_basin_volumes_Å3": {"Mg": 5.5, "Co": 12.6, "B": 9.5}}, "structure": {"cell": {"a": 4.847, "b": 8.772, "c": 10.521}, "sites": [["Mg", "8i", 0, 0, 0.3609], ["Co", "4a", 0, 0, 0], ["Co", "8e", 0.25, 0.25, 0], ["Co", "8f", 0.25, 0.25, 0.25], ["B", "16m", 0, 0.146, 0.1371]], "relaxed_in": "r²SCAN", "starting_structure": "a calculated one from the Alexandria database"}, "ground_state": {"method": "r²SCAN", "program": "our DFT code", "energy_above_hull_meV_per_atom": 33, "magnetic_order": "ferromagnetic", "kind_of_order_is_decided_in_this_method": false}, "notes_on_the_results": {"notes": ["The remaining notes are on the crystal's structure and ground state.", "The magnetic order is undecided, since the lowest states are too close to rank with confidence."]}, "run_times": {"this_property": ["Our DFT code, r²SCAN single point with Bader charges (11 atoms, 864 k-points, spin-polarised): 58 s on 16 vCPUs (AMD EPYC)."]}}